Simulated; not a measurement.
{"formula": "NaBiMgS3", "space_group": "P2_1/m", "property": "refractive index and optical absorption", "method": {"name": "r²SCAN with spin–orbit coupling, by independent particles, with the shift that would give HSE06's gap without the coupling, and without excitons, local fields or phonons", "program": "dft", "known_error": "In our tests it missed 15 measured gaps of compounds of Tl, Pb or Bi by 0.4 eV on average, mostly too low, and eight refractive indices were 4% too high."}, "notes": ["Each transition is smeared by 0.1 eV, which limits how well an onset is placed.", "The remaining notes are on the crystal's structure and ground state.", "Without spin–orbit coupling, the gap in r²SCAN of a compound of Pb, Bi or Po can be far wider than the real one, as it is in PbTe and Bi₂Te₃.", "With spin–orbit coupling a gap in r²SCAN is usually too narrow, so it needn't be nearer the real one than the gap without."], "caution": "Some of these results are doubtful; see the notes after them.", "structure": {"cell": {"a": 6.8, "b": 3.913, "c": 9.718, "beta": 90.59}, "sites": [["Na", "2e", 0.0831, 0.25, 0.181], ["Bi", "2e", 0.4075, 0.25, 0.8254], ["Mg", "2e", 0.7541, 0.25, 0.4962], ["S", "2e", 0.0929, 0.25, 0.6429], ["S", "2e", 0.4215, 0.25, 0.3528], ["S", "2e", 0.7474, 0.25, 0.0057]], "relaxed_in": "r²SCAN", "starting_structure": "a calculated one from the Alexandria database"}, "values": {"refractive_index_at_long_wavelengths": 2.88, "electronic_permittivity": 8.31, "refractive_index_at_589_nm": 3.51, "refractive_index_at_589_nm_by_polarisation": {"at 22° from a": 3.21, "along b": 3.59, "at 22° from c": 3.72}, "birefringence_at_long_wavelengths": 0.242, "birefringence_at_589_nm": 0.505, "abbe_number": null, "onset_of_direct_absorption_at_1_per_μm_eV": 1.77, "onset_above_band_gap_eV": 0.08, "onset_of_direct_absorption_at_10_per_μm_eV": 2.25, "direct_absorption_at_589_nm_per_μm": 5.9, "efficiency_of_an_ideal_solar_cell_0.5_μm_thick_by_direct_absorption_percent": 26.3}, "ground_state": {"method": "r²SCAN", "program": "dft", "energy_above_hull_meV_per_atom": 34, "magnetic_order": "none"}, "notes_on_the_results": {"notes": ["Every transition is moved up by 0.32 eV, which without the coupling would make the least direct gap 2.42 eV, as in HSE06. The coupling narrows r²SCAN's least direct gap by 0.73 eV, to 1.37 eV, which the shift makes 1.69 eV. It narrows r²SCAN's band gap by 0.73 eV, and the same change turns the 2.42 eV in HSE06 into 1.69 eV.", "Some polarisation reaches 1 per μm at 1.72 eV, and at 1.83 eV all of them do, a spread of 0.11 eV. The first polarisation lies at 27° from c and the last at 33° from a, 84° apart.", "Up to 9 eV, the mean ε₂, smoothed by 0.1 eV, has peaks of 12 at 3.3 eV and 11 at 4.6 eV.", "Light of 589 nm lies above the direct gap, so the index there is the real part of a complex one, which we haven't tested and which can change fast with the wavelength. The mean index rises by 0.0696 from 656 to 486 nm, for an Abbe number of 36.1, which doesn't count, since the crystal absorbs at or near those wavelengths.", "Sunlight (AM1.5G) offers 22.8 mA/cm² above the band gap of 1.69 eV, of which a film 500 nm thick on a mirror, with no reflection at its front, absorbs 20.6. With only the radiative loss of a perfect absorber with that gap, a film's efficiency would be 26.3%.", "Without the coupling, by the same functional and shift, absorption would reach 1 per μm at 2.64 eV, which is 0.22 eV above its band gap of 2.42 eV; the spread between polarisations would be 0.43 eV; the index at 589 nm would be 3.05; a film's efficiency would be 10.2%."]}, "run_times": {"this_property": ["r²SCAN single point (12 atoms, 36 k-points): 10 s on 4 vCPUs (Intel Xeon).", "HSE06 single point with band energies (12 atoms, 36 k-points, bands at 5 k-points): 25 s on 16 vCPUs (Intel Xeon).", "r²SCAN+SOC single point with band energies (12 atoms, 36 k-points, with a search for the band edges over many further k-points): 10 s on 16 vCPUs (Intel Xeon).", "r²SCAN+SOC single point with independent-particle optics (12 atoms, 72 k-points, 1,944-point k-mesh for the optics, 204 bands): 15 min on 16 vCPUs (Intel Xeon).", "r²SCAN single point with independent-particle optics (12 atoms, 72 k-points, 1,944-point k-mesh for the optics, 102 bands): 58 s on 16 vCPUs (Intel Xeon).", "r²SCAN single point with independent-particle optics (12 atoms, 60 k-points, 30-point k-mesh for the optics, 102 bands, k·p interpolation between the k-points): 46 s on 4 vCPUs (Intel Xeon).", "Together these used 4.4 vCPU-hours."]}}